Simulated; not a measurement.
{"formula": "C10H8N2O2S2Sn", "space_group": "P-1", "property": "electric field gradients and quadrupole couplings", "method": {"name": "r²SCAN+rVV10", "program": "dft", "known_error": "In our tests on 74 crystals, 83 quadrupole couplings of various elements lay typically 10% from the measured ones, and within 25% four times in five, though small ones can be far off."}, "notes": ["The gradients are for atoms at rest. Vzz is the tensor's principal value of largest size. A coupling is the size of eQVzz/h, for the isotope's tabulated quadrupole moment Q (Stone, IAEA, INDC(NDS)-0833, 2021). A site's number counts its element's sites in the structure's order.", "Spin–orbit coupling is left out, which can move the gradients at and beside Sn. In our tests it moved some heavy elements' by next to nothing, and Bi's in Bi₂Se₃ by over half.", "Our tests had no ²H, and no ¹⁴N in a molecule. Where water or a CH₃, NH₃ or NH₄ group turns, a measured coupling is an average, and can be far smaller.", "The remaining notes are on the crystal's structure and ground state.", "In a crystal of molecules, the gap in r²SCAN+rVV10 was typically 35 to 45% narrower than by G₀W₀ in our tests."], "structure": {"cell": {"a": 7.351, "b": 7.522, "c": 11.357, "alpha": 87.73, "beta": 73.79, "gamma": 79.86}, "sites": [["N", "2i", 0.013, -0.001, 0.1429], ["N", "2i", 0.2734, 0.3761, 0.6183], ["H", "2i", 0.0479, 0.2579, 0.8332], ["H", "2i", 0.1883, 0.335, 0.3035], ["H", "2i", 0.2183, 0.6302, 0.3795], ["H", "2i", 0.2184, 0.0608, 0.4376], ["H", "2i", 0.2783, 0.1039, 0.6413], ["H", "2i", 0.2901, 0.6033, 0.1647], ["H", "2i", 0.4294, 0.1379, 0.1164], ["H", "2i", 0.4686, 0.1885, 0.8523], ["Sn", "2i", 0.2954, 0.6445, 0.8234], ["C", "2i", 0.0664, 0.8195, 0.1569], ["C", "2i", 0.1418, 0.116, 0.1242], ["C", "2i", 0.2149, 0.3449, 0.392], ["C", "2i", 0.2304, 0.5095, 0.4337], ["C", "2i", 0.2293, 0.1933, 0.4659], ["C", "2i", 0.252, 0.748, 0.1566], ["C", "2i", 0.258, 0.529, 0.5493], ["C", "2i", 0.26, 0.2127, 0.5781], ["C", "2i", 0.3287, 0.0449, 0.1287], ["C", "2i", 0.3854, 0.863, 0.1448], ["O", "2i", 0.1686, 0.9428, 0.8568], ["O", "2i", 0.3062, 0.3819, 0.7271], ["S", "2i", 0.0744, 0.3401, 0.093], ["S", "2i", 0.268, 0.7344, 0.6053]], "relaxed_in": "r²SCAN+rVV10", "starting_structure": "a measured one from the Crystallography Open Database"}, "values": {"sites": {"N1": {"Vzz_1e21_V_per_m2": 5.22, "asymmetry": 0.69, "Vzz_axis": "towards a neighbouring O", "isotope": "14N", "quadrupole_coupling_size_MHz": 2.58, "highest_NQR_line_MHz": 2.38}, "N2": {"Vzz_1e21_V_per_m2": 5.35, "asymmetry": 0.73, "Vzz_axis": "towards a neighbouring O", "isotope": "14N", "quadrupole_coupling_size_MHz": 2.64, "highest_NQR_line_MHz": 2.47}, "H1": {"Vzz_1e21_V_per_m2": 2.69, "asymmetry": 0.08, "isotope": "2H", "quadrupole_coupling_size_MHz": 0.186, "highest_NQR_line_MHz": 0.143}, "H2": {"Vzz_1e21_V_per_m2": 2.8, "asymmetry": 0.06, "isotope": "2H", "quadrupole_coupling_size_MHz": 0.193, "highest_NQR_line_MHz": 0.148}, "H3": {"Vzz_1e21_V_per_m2": 2.87, "asymmetry": 0.08, "isotope": "2H", "quadrupole_coupling_size_MHz": 0.199, "highest_NQR_line_MHz": 0.153}, "H4": {"Vzz_1e21_V_per_m2": 2.89, "asymmetry": 0.06, "isotope": "2H", "quadrupole_coupling_size_MHz": 0.2, "highest_NQR_line_MHz": 0.153}, "H5": {"Vzz_1e21_V_per_m2": 2.8, "asymmetry": 0.08, "isotope": "2H", "quadrupole_coupling_size_MHz": 0.194, "highest_NQR_line_MHz": 0.149}, "H6": {"Vzz_1e21_V_per_m2": 2.86, "asymmetry": 0.05, "isotope": "2H", "quadrupole_coupling_size_MHz": 0.198, "highest_NQR_line_MHz": 0.151}, "H7": {"Vzz_1e21_V_per_m2": 2.85, "asymmetry": 0.06, "isotope": "2H", "quadrupole_coupling_size_MHz": 0.197, "highest_NQR_line_MHz": 0.151}, "H8": {"Vzz_1e21_V_per_m2": 2.78, "asymmetry": 0.06, "isotope": "2H", "quadrupole_coupling_size_MHz": 0.192, "highest_NQR_line_MHz": 0.147}, "Sn": {"Vzz_1e21_V_per_m2": -24.3, "asymmetry": 0.51}, "C1": {"Vzz_1e21_V_per_m2": -3.28, "asymmetry": 0.19}, "C2": {"Vzz_1e21_V_per_m2": -2.31, "asymmetry": 0.15}, "C3": {"Vzz_1e21_V_per_m2": 3.41, "asymmetry": 0.05}, "C4": {"Vzz_1e21_V_per_m2": 2.41, "asymmetry": 0.49}, "C5": {"Vzz_1e21_V_per_m2": 2.59, "asymmetry": 0.15}, "C6": {"Vzz_1e21_V_per_m2": 2.65, "asymmetry": 0.16}, "C7": {"Vzz_1e21_V_per_m2": -2.33, "asymmetry": 0.11}, "C8": {"Vzz_1e21_V_per_m2": -3.11, "asymmetry": 0.11}, "C9": {"Vzz_1e21_V_per_m2": 2.46, "asymmetry": 0.46}, "C10": {"Vzz_1e21_V_per_m2": 3.58, "asymmetry": 0.08}, "O1": {"Vzz_1e21_V_per_m2": 25.9, "asymmetry": 0.16, "isotope": "17O", "quadrupole_coupling_size_MHz": 16.0, "highest_NQR_line_MHz": 4.79}, "O2": {"Vzz_1e21_V_per_m2": 25.8, "asymmetry": 0.12, "isotope": "17O", "quadrupole_coupling_size_MHz": 16.0, "highest_NQR_line_MHz": 4.78}, "S1": {"Vzz_1e21_V_per_m2": 19.4, "asymmetry": 0.35, "isotope": "33S", "quadrupole_coupling_size_MHz": 32.5, "highest_NQR_line_MHz": 16.6}, "S2": {"Vzz_1e21_V_per_m2": 19.4, "asymmetry": 0.19, "isotope": "33S", "quadrupole_coupling_size_MHz": 32.5, "highest_NQR_line_MHz": 16.4}}}, "ground_state": {"method": "r²SCAN+rVV10", "program": "dft", "energy_above_hull_meV_per_atom": 358, "magnetic_order": "none"}, "notes_on_the_results": {"notes": ["By Löwdin's projections, N1's p orbital along the axis of Vzz holds 1.02 electrons, and the two across it 1.28 each on average; N2's p orbital along the axis of Vzz holds 1.02 electrons, and the two across it 1.29 each on average. These counts move charge from anions to cations, so they compare only between sites with like neighbours, and to about 0.03 electron. In our tests such counts followed large changes of a gradient, but not always those of about 10%."]}, "run_times": {"this_property": ["r²SCAN+rVV10 single point with electric field gradients (50 atoms, 75 k-points): 25 s on 16 vCPUs (AMD EPYC).", "r²SCAN+rVV10 single point (50 atoms, 75 k-points): 37 s on 16 vCPUs (AMD EPYC).", "Together these used 17 vCPU-minutes."]}}